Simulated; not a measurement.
{"formula": "C2H3Cl3", "space_group": "P2_1/c", "property": "spin–orbit splittings at the band edges", "method": {"name": "r²SCAN with spin–orbit coupling", "program": "dft", "known_error": "In our tests on 11 semiconductors with no atom heavier than tellurium, r²SCAN's split-off energies were typically 5% under the measured ones (in Carrier and Wei, arXiv:cond-mat/0403409), while its gaps are usually too narrow, and its spin splittings have had only one test against measurement (Sakano et al., arXiv:1205.3005)."}, "notes": ["The bands, and so the gap, were made self-consistent with spin–orbit coupling, with no atom moved.", "The crystal has an inversion, which with time reversal keeps every level twofold, so no band's spins are split.", "Coordinates of k are in the reciprocal axes of the conventional cell.", "The remaining notes are on the crystal's structure and ground state.", "In a crystal of molecules, the gap in r²SCAN+rVV10 was typically 35 to 45% narrower than by G₀W₀ in our tests."], "structure": {"cell": {"a": 5.082, "b": 8.354, "c": 11.279, "beta": 92.12}, "sites": [["C", "4e", 0.2263, 0.2438, 0.3094], ["C", "4e", 0.2649, 0.2444, 0.1775], ["H", "4e", 0.0515, 0.1766, 0.3316], ["H", "4e", 0.2136, 0.1336, 0.8415], ["H", "4e", 0.4394, 0.1901, 0.6528], ["Cl", "4e", 0.0126, 0.6554, 0.8906], ["Cl", "4e", 0.2909, 0.0478, 0.1184], ["Cl", "4e", 0.4973, 0.653, 0.114]], "relaxed_in": "r²SCAN+rVV10", "starting_structure": "a measured one from the Crystallography Open Database"}, "values": {"r²SCAN_gap_without_the_coupling_eV": 5.48, "r²SCAN_gap_with_the_coupling_eV": 5.47, "valence_top_at": "zone-boundary point k = (0.5, 0, 0)", "conduction_bottom_at": "Γ", "valence_spin_splitting_meV": 0, "valence_spin_splitting_coefficient_α_eV_Å": 0, "conduction_spin_splitting_meV": 0, "conduction_spin_splitting_coefficient_α_eV_Å": 0}, "ground_state": {"method": "r²SCAN+rVV10", "program": "dft", "energy_above_hull_meV_per_atom": 145, "magnetic_order": "none"}, "notes_on_the_results": {"notes": ["Without the coupling, the conduction edge at Γ has three levels within 263 meV. With it, the second pair of levels there lies 117 meV higher than the first, and the third 263 meV higher. The closest fit to one threefold level has a split-off energy of under 1 meV. That doesn't count as a value, since unrelated levels can fit so small an energy by chance.", "Without the coupling, the valence edge isn't a threefold level that lies clear of the other bands, so it gets no split-off energy."]}, "run_times": {"this_property": ["r²SCAN single point (32 atoms, 24 k-points): 10 s on 4 vCPUs (AMD EPYC).", "r²SCAN single point (32 atoms, 96 k-points): 11 s on 16 vCPUs (AMD EPYC).", "r²SCAN single point with band energies, 3 runs (32 atoms, 24 k-points): from 6 s (bands at 34 k-points) to 12 s (bands at 55 k-points) on 16 vCPUs (AMD EPYC), summing to 27 s.", "r²SCAN+SOC single point with band energies (32 atoms, 24 k-points, with a search for the band edges over many further k-points): 17 s on 16 vCPUs (AMD EPYC).", "Together these used 15 vCPU-minutes."]}}